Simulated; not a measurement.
{"formula": "Y2IrCu3Ga4", "space_group": "P-4m2", "property": "plasma frequency and Fermi velocity", "method": {"name": "r²SCAN", "program": "The DFT code and BoltzTraP2 26.3.1", "known_error": "In our tests on 28 metals, its plasma frequencies missed the measured ones by 13% in the median and were mostly too high, most of all in the magnets Fe and FeSn, at 1.7 and 2.6 times the measured."}, "notes": ["BoltzTraP2 interpolated the bands from 135 irreducible k-points. The sums over the Fermi surface are at 300 K, without spin–orbit coupling. The plasma frequency is Drude's, unscreened. All electrons are taken to have one mean free path λ, which isn't calculated. Correlations that make electrons heavier are left out."], "structure": {"cell": {"a": 4.055, "c": 10.294}, "sites": [["Y", "2g", 0, 0.5, 0.2529], ["Ir", "1a", 0, 0, 0], ["Cu", "1b", 0.5, 0.5, 0], ["Cu", "2g", 0, 0.5, 0.6335], ["Ga", "1c", 0.5, 0.5, 0.5], ["Ga", "1d", 0, 0, 0.5], ["Ga", "2g", 0, 0.5, 0.8639]], "relaxed_in": "r²SCAN", "starting_structure": "a calculated one from the Alexandria database"}, "values": {"plasma_frequency_eV": 4.44, "rms_fermi_velocity_1e5_m_per_s": 5.17, "resistivity_times_mean_free_path_1e-16_ohm_m2": 13.6, "lowest_plasma_frequency_eV": 2.75, "highest_plasma_frequency_eV": 5.08, "resistivity_times_mean_free_path_along_best_axis_1e-16_ohm_m2": 10.5, "resistivity_times_mean_free_path_along_worst_axis_1e-16_ohm_m2": 32.9}, "ground_state": {"method": "r²SCAN", "program": "dft", "energy_above_hull_meV_per_atom": 30, "magnetic_order": "none"}, "notes_on_the_results": {"notes": ["The plasma frequency is 5.08 eV in the ab plane and 2.75 along c, with a root mean square of 4.44. On their own k-mesh, these sums have 0.48 states per eV and atom at the Fermi level.", "The resistivity times λ is 10.5 × 10⁻¹⁶ Ω m² in the ab plane and 32.9 along c, with a harmonic mean of 13.6."]}, "run_times": {"this_property": ["r²SCAN single point with band energies (10 atoms, 256 k-points, bands at 56 k-points): 24 s on 4 vCPUs (AMD EPYC).", "r²SCAN single point with band energies, 2 runs (10 atoms, 256 k-points): 13 s (bands at 135 k-points) and 24 s (bands at 320 k-points) on 16 vCPUs (AMD EPYC).", "BoltzTraP2, band interpolation and Boltzmann transport, 2 runs (10 atoms, 6 bands): 7 s (56 irreducible k-points) and 8 s (135 irreducible k-points) on 4 vCPUs (AMD EPYC).", "Together these used 12 vCPU-minutes."]}}